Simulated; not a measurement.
{"formula": "ZnSnF4", "space_group": "C2/c", "property": "orbital make-up of the electronic states", "method": {"name": "r²SCAN, with Löwdin's projections of the states", "program": "our DFT code", "known_error": "In our tests on 61 crystals, our DFT code and VASP agreed within 0.05 eV on a centre and 1 point on a share nine times in ten, but another choice of orbitals often changes a share by 10 to 60% of itself, and typically moves a centre by 0.1 eV, or by 0.3 for an early metal's d and 0.7 for a metal's p."}, "notes": ["Our DFT code projects the states on free atoms' orbitals, made orthogonal by Löwdin's method, and our own script averages over energy, so counts and shares are approximate.", "A shell's centre is the mean energy of the middle 80% of its filled states, over all its element's atoms, and its marks are the means around their 10% and 90% points. Its count includes its share of the bonds, so a formally empty shell has one too.", "What a shell has below the lowest energy that is counted, as in the 2s bands of N, O and F, is left out, so its count can be short.", "In our tests against measurement (in arXiv:1505.05245 and arXiv:2007.11150), r²SCAN put the d states of Zn and Cd 1.6 to 3.2 eV too high.", "Energies are from the valence-band top, and states are counted down to −12 eV, or −17 for Zn 3d and Sn 5s. A shell may have gaps between its marks, so its centre is a mean and needn't be a level. Weight in a distant band can pull a mark far out, and the centre too.", "The shares of the highest filled and the lowest empty state are means over any states that are degenerate with them. Those within 0.3 eV can differ, since a flatter band nearby can outweigh that state.", "The rest of the states lies in shells that aren't named, such as most elements' outer s, or in no orbital, as between the atoms. Most metals' empty p shells aren't projected on, so their neighbours' counts and shares take in part of that weight.", "These states are calculated without spin–orbit coupling, which would split Sn 5p.", "The remaining notes are on the crystal's structure and ground state.", "The gap of a halide in r²SCAN is typically 25 to 35% too narrow, by our tests."], "caution": "The crystal's structure or ground state is in some doubt; see the notes after the results.", "structure": {"cell": {"a": 7.221, "b": 11.169, "c": 5.099, "beta": 124.83}, "sites": [["Zn", "4e", 0, 0.0795, 0.25], ["Sn", "4e", 0, 0.6459, 0.25], ["F", "8f", 0.1425, 0.2108, 0.1378], ["F", "8f", 0.2056, 0.0409, 0.7122]], "relaxed_in": "r²SCAN", "starting_structure": "a calculated one from the Alexandria database"}, "values": {"filled_shells": {"Zn 3d": {"electrons_per_atom": 10.0, "centre_eV": -4.52, "lower_mark_eV": -6.0, "upper_mark_eV": -2.5}, "Sn 5s": {"electrons_per_atom": 1.9, "centre_eV": -3.38, "lower_mark_eV": -7.3, "upper_mark_eV": -0.3}, "Sn 5p": {"electrons_per_atom": 0.7, "centre_eV": -4.57, "lower_mark_eV": -6.2, "upper_mark_eV": -1.5}, "F 2p": {"electrons_per_atom": 5.7, "centre_eV": -4.23, "lower_mark_eV": -6.3, "upper_mark_eV": -2.3}}, "shares_within_0.3_eV_of_the_valence_band_top_percent": {"Sn 5s": 50, "F 2p": 41, "Sn 5p": 5, "Zn 3d": 2, "the rest": 1}, "shares_within_0.3_eV_of_the_conduction_band_bottom_percent": {"Sn 5p": 75, "F 2p": 9, "Sn 5s": 2, "the rest": 14}, "shares_of_the_highest_filled_state_percent": {"Sn 5s": 53, "F 2p": 40, "Sn 5p": 3, "Zn 3d": 2, "the rest": 1}, "shares_of_the_lowest_empty_state_percent": {"Sn 5p": 76, "F 2p": 8, "Sn 5s": 1, "the rest": 15}}, "ground_state": {"method": "r²SCAN", "program": "our DFT code", "energy_above_hull_meV_per_atom": 64, "magnetic_order": "none"}, "notes_on_the_results": {"notes": ["The remaining notes are on the crystal's structure and ground state.", "Another structure of this formula, one from Alexandria in space group P-1, lies 44 meV per atom below the crystal."]}, "run_times": {"this_property": ["Our DFT code, r²SCAN single point with density of states (12 atoms, 6×6×6 k-mesh, 12×12×12 k-mesh for the density of states): 30 s on 16 vCPUs (AMD EPYC)."]}}